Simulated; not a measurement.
{"formula": "BaAgCd2", "space_group": "Cmcm", "property": "Bader charges", "method": {"name": "r²SCAN, with Bader's analysis of the density", "program": "our DFT code", "known_error": "In our tests on over 100 crystals, our DFT code's and VASP's mean charges of an element differed by 0.01 e in the median, and by about 0.3 e at most, in perchlorates, where our DFT code's match a calculation with all the electrons."}, "notes": ["A Bader charge is not an oxidation state: in a salt it's usually smaller, and in an alloy it also counts how the atoms share the space.", "Our own script averages the atoms' charges, and gives any maximum of the density on a bond between two like atoms of a non-metal or metalloid to those atoms.", "Electrons between the atoms, as in an electride, count as an atom's unless the density has a maximum there."], "values": {"mean_charges_e": {"Ba": 1.19, "Ag": -0.61, "Cd": -0.29}, "mean_basin_volumes_Å3": {"Ba": 28.6, "Ag": 25.0, "Cd": 28.3}}, "structure": {"cell": {"a": 4.703, "b": 11.343, "c": 8.258}, "sites": [["Ba", "4c", 0, 0.0595, 0.25], ["Ag", "4c", 0, 0.7751, 0.25], ["Cd", "8f", 0, 0.3486, 0.0603]], "relaxed_in": "r²SCAN", "starting_structure": "a calculated one from the Alexandria database"}, "ground_state": {"method": "r²SCAN", "program": "our DFT code", "energy_above_hull_meV_per_atom": 0, "magnetic_order": "none"}, "run_times": {"this_property": ["Our DFT code, r²SCAN single point with Bader charges (8 atoms, 480 k-points): 72 s on 4 vCPUs (Intel Xeon)."]}}